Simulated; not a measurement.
{"material": "amorphous SiO₂/largely crystalline HfO₂ with an oxide layer of 75% Ta and 25% Lu", "family": "dipole layers between amorphous silica and largely crystalline hafnia", "design": {"dopant": "Lu", "codopant": "Ta", "share": 75}, "added_cations_1e14_per_cm2": {"Lu": 1.81, "Ta": 5.44}, "method": "Learned potentials made this structure. NEP89 quenched the two films, and PET-MAD relaxed them, and then, with every mass set to 25 u, melted the middle of the stack at 5000 K, held it at 3200 K for 4.5 ps, cooled it to 1400 K in 9 ps and then to 100 K, and relaxed it. r²SCAN at 500 eV (PAW, Γ point, dipole correction) then relaxed it for up to 12 steps, towards 0.12 eV/Å. Atoms tagged 0 stayed where the potentials put them, and those tagged 2 moved as one body. The undoped stacks' and crystalline oxides' values were calculated beforehand in the DFT code, with the same PAW files. A threshold shift is the vacuum step of a blank, which is the same stack with a layer of HfO₂, less this stack's.", "check_against_measurements": "This method missed its check: for six elements, differences between mean shifts were 0.32 V off, where 0.25 was allowed and predicting no change gives 0.44. That supports a large change's direction, and not its size. The other quantities are unchecked. No measured shift was compared for Lu.", "limits": "There is no silicon channel, gate metal or fixed charge, and the layer was put at the interface by hand. The potentials have no explicit long-range electrostatics. PET-MAD's energies favour large dipoles more than r²SCAN's do, so it probably exaggerates differences between layers. The slab's free faces can set its gap. The melt's height is fixed by an assumed volume for each oxide, which the added thickness mostly repeats.", "note": "This is one small glass. Its step scatters from glass to glass by 0.6 to 1.2 V, depending on the layer, so only the mean of many is a prediction. A state's shares are as the DFT code divides it among the atoms, and another division would give other shares.", "zero_of_the_shifts": "The blank only adds HfO₂ to HfO₂, which should shift nothing, yet its vacuum step lies 0.26 ± 0.05 V from that of the stack with no layer, for an unknown cause. So the zero of these shifts is unsure by about that much, and those from the blank were mostly more negative than the measured ones.", "threshold_shift_of_all_cells_V": {"mean": 0.035, "standard_error": 0.078, "cells": 127, "mean_from_the_stack_with_no_layer": 0.296}, "r2SCAN": {"vacuum_step_hafnia_less_silica_eV": -2.317, "slab_gap_eV": 3.604, "highest_filled_state_shares": {"O": 0.95, "Si": 0.02, "Hf": 0.0, "Ta": 0.02, "Lu": 0.0}, "lowest_empty_state_shares": {"O": 0.33, "Si": 0.0, "Hf": 0.1, "Ta": 0.57, "Lu": 0.0}, "threshold_shift_V": 0.934, "largest_force_left_eV_per_angstrom": 0.071, "dopants": {"Lu": {"effective_coordination_number": 5.4, "oxygen_bond_angstrom": 2.246, "share_of_its_oxygens_on_Si": 0.45, "share_of_its_oxygens_on_Hf": 0.27}, "Ta": {"effective_coordination_number": 4.79, "oxygen_bond_angstrom": 1.923, "share_of_its_oxygens_on_Si": 0.22, "share_of_its_oxygens_on_Hf": 0.52}}, "Si_O_Si_bridges": 42, "oxygens_on_one_Si": 12, "O_O_bonds": 0}, "structure_from_the_learned_potentials": {"cell_angstrom": [10.5, 10.5, 30.0], "elements": "O O O O O O O O Si O Si O O O Si O Si O O Si O Si O O Si Si Si O O O Si O O O Si O Si O O O Si O O O O O O O O Si Si Si Si O Si O O O O Si O O Si O Si O Si O O O Si Si Hf O O Hf Hf O O O O Hf O O O O O Hf O Hf O O O O Hf O O Hf O Hf O Hf O O O O O O Hf O O O O Hf Hf Hf O Hf O O Hf O O O Hf O Hf O O O Hf Hf O O Hf O Hf O O O Hf O Hf O O O O O O O O O Ta O Ta Ta O O Ta Ta O O Lu Lu O O Ta O O O", "tags": "00101010110110110010100000011110010101010110100010100010111100111010101121212222121221211112112121121212221122221211212211212212212211211112121111111111111111111111111111", "positions_angstrom": [[5.346, 7.885, 5.691], [6.791, 5.822, 6.092], [8.758, 9.635, 9.892], [0.037, 2.566, 6.907], [5.236, 5.481, 11.896], [3.437, 4.273, 8.326], [9.826, 7.057, 13.66], [1.665, 0.792, 5.939], [6.234, 7.056, 15.334], [6.546, 10.23, 10.486], [1.586, 2.216, 6.701], [7.278, 4.888, 10.119], [2.984, 10.497, 11.388], [2.336, 8.826, 7.438], [7.795, 0.456, 9.692], [1.724, 3.894, 9.921], [7.77, 0.373, 6.54], [4.191, 5.452, 6.068], [4.775, 4.453, 17.404], [1.474, 7.513, 7.914], [4.661, 1.51, 12.674], [8.383, 5.905, 6.361], [7.542, 0.557, 8.136], [5.347, 9.317, 7.888], [9.937, 8.491, 6.151], [5.214, 8.133, 9.002], [2.143, 9.734, 6.077], [7.806, 5.756, 12.557], [7.407, 7.666, 14.412], [4.087, 8.465, 10.084], [7.851, 2.143, 12.086], [5.153, 6.782, 8.087], [8.458, 3.424, 8.227], [2.208, 2.426, 12.348], [2.932, 2.97, 9.141], [5.138, 9.426, 12.45], [5.375, 6.476, 6.49], [8.01, 8.317, 12.031], [8.534, 5.994, 7.987], [2.992, 7.94, 12.341], [9.028, 3.075, 6.729], [5.51, 0.022, 14.721], [9.937, 5.067, 9.942], [8.937, 9.77, 6.241], [0.278, 8.405, 11.236], [9.098, 7.178, 5.615], [3.725, 9.862, 5.636], [1.899, 6.135, 7.134], [8.131, 1.797, 10.501], [8.52, 4.809, 9.097], [7.506, 8.86, 10.624], [2.922, 4.879, 6.895], [5.168, 9.394, 6.259], [10.449, 7.977, 7.606], [6.096, 0.726, 16.064], [0.84, 8.941, 5.372], [6.618, 7.801, 9.804], [4.693, 7.21, 14.806], [9.279, 2.533, 12.676], [1.041, 5.382, 10.215], [6.382, 10.398, 5.826], [2.355, 1.893, 8.088], [3.809, 9.106, 11.554], [3.819, 2.246, 10.256], [5.662, 0.32, 13.138], [8.192, 1.866, 6.032], [3.378, 1.558, 11.692], [2.261, 3.598, 6.104], [1.51, 6.768, 9.398], [8.988, 4.465, 5.877], [8.281, 7.174, 13.124], [6.717, 4.917, 11.658], [3.946, 2.396, 24.202], [3.972, 4.304, 14.53], [2.657, 4.149, 24.572], [5.593, 7.606, 18.727], [1.28, 4.148, 23.103], [0.158, 9.398, 22.806], [7.938, 5.891, 22.612], [7.932, 9.393, 22.611], [4.357, 6.222, 19.638], [3.943, 9.396, 24.203], [6.587, 7.763, 16.767], [5.411, 5.897, 22.805], [5.097, 7.646, 24.624], [6.813, 4.168, 20.985], [2.684, 9.396, 22.62], [5.402, 4.174, 19.373], [0.657, 1.474, 14.71], [0.322, 7.681, 18.712], [9.36, 7.521, 20.275], [7.902, 7.644, 24.564], [3.977, 4.112, 20.827], [4.13, 7.522, 17.369], [1.28, 7.649, 23.104], [1.469, 0.675, 20.845], [2.652, 0.646, 24.574], [2.832, 9.486, 20.536], [1.449, 4.046, 20.94], [3.948, 5.896, 24.2], [6.831, 0.59, 20.892], [6.532, 4.147, 23.098], [6.802, 7.675, 20.939], [10.343, 7.648, 24.628], [5.099, 4.146, 24.625], [2.654, 7.649, 24.576], [6.096, 2.347, 15.718], [9.591, 2.273, 18.911], [9.191, 9.396, 24.195], [2.688, 5.9, 22.619], [0.161, 2.398, 22.806], [5.407, 9.398, 22.808], [1.117, 5.811, 19.207], [9.193, 2.397, 24.196], [5.419, 0.706, 19.294], [0.562, 2.886, 13.382], [5.094, 0.647, 24.627], [2.892, 2.402, 20.51], [7.901, 0.649, 24.56], [10.341, 0.647, 24.624], [8.305, 8.981, 17.04], [9.526, 9.561, 18.663], [7.904, 4.149, 24.573], [6.792, 5.842, 18.93], [6.524, 0.648, 23.095], [7.935, 2.405, 22.612], [8.203, 9.338, 20.448], [0.164, 5.899, 22.811], [10.346, 4.145, 24.626], [9.345, 0.567, 20.601], [1.278, 0.648, 23.102], [9.193, 5.895, 24.198], [1.029, 9.349, 13.762], [1.478, 9.415, 19.044], [6.527, 7.648, 23.094], [1.902, 7.653, 20.957], [2.674, 5.768, 20.562], [0.639, 0.584, 17.264], [7.021, 9.25, 18.813], [2.686, 2.394, 22.62], [7.996, 5.972, 20.503], [5.408, 2.398, 22.807], [8.148, 2.368, 20.425], [1.518, 2.415, 18.956], [1.46, 5.776, 11.79], [2.635, 9.609, 15.846], [4.521, 9.145, 19.555], [7.578, 0.19, 16.341], [9.417, 7.203, 17.392], [6.74, 2.444, 19.062], [6.821, 3.382, 12.203], [2.074, 6.741, 14.569], [3.021, 7.795, 15.934], [6.55, 5.442, 15.396], [0.292, 0.658, 19.11], [0.276, 3.956, 18.986], [5.175, 0.422, 17.338], [9.256, 4.362, 20.15], [0.832, 10.304, 15.447], [5.32, 4.052, 15.714], [7.173, 0.865, 12.858], [0.008, 4.485, 17.288], [0.164, 6.044, 15.688], [3.516, 5.82, 13.024], [3.992, 0.694, 20.803], [1.484, 7.31, 16.98], [0.968, 7.781, 12.673], [4.293, 2.412, 19.053], [0.518, 4.451, 14.416], [9.817, 9.287, 15.754]]}, "structure_after_r2SCAN": {"cell_angstrom": [10.5, 10.5, 30.0], "elements": "O O O O O O O O Si O Si O O O Si O Si O O Si O Si O O Si Si Si O O O Si O O O Si O Si O O O Si O O O O O O O O Si Si Si Si O Si O O O O Si O O Si O Si O Si O O O Si Si Hf O O Hf Hf O O O O Hf O O O O O Hf O Hf O O O O Hf O O Hf O Hf O Hf O O O O O O Hf O O O O Hf Hf Hf O Hf O O Hf O O O Hf O Hf O O O Hf Hf O O Hf O Hf O O O Hf O Hf O O O O O O O O O Ta O Ta Ta O O Ta Ta O O Lu Lu O O Ta O O O", "tags": "00101010110110110010100000011110010101010110100010100010111100111010101121212222121221211112112121121212221122221211212211212212212211211112121111111111111111111111111111", "positions_angstrom": [[5.346, 7.885, 5.691], [6.791, 5.822, 6.092], [8.69, 9.679, 10.004], [0.037, 2.566, 6.907], [5.096, 5.428, 11.766], [3.437, 4.273, 8.326], [9.68, 6.902, 13.625], [1.665, 0.792, 5.939], [6.066, 6.795, 15.29], [6.432, 10.217, 10.446], [1.586, 2.216, 6.701], [7.242, 4.847, 10.086], [2.833, 10.38, 11.27], [2.336, 8.826, 7.438], [7.703, 0.46, 9.7], [1.702, 3.879, 9.888], [7.77, 0.373, 6.54], [4.191, 5.452, 6.068], [4.601, 4.121, 17.317], [1.474, 7.513, 7.914], [4.395, 1.362, 12.727], [8.383, 5.905, 6.361], [7.542, 0.557, 8.136], [5.347, 9.317, 7.888], [9.937, 8.491, 6.151], [5.214, 8.133, 9.002], [2.143, 9.734, 6.077], [7.627, 5.73, 12.508], [7.277, 7.49, 14.464], [4.008, 8.378, 10.017], [7.639, 2.091, 12.097], [5.153, 6.782, 8.087], [8.458, 3.424, 8.227], [1.954, 2.233, 12.242], [2.932, 2.97, 9.141], [4.991, 9.32, 12.354], [5.375, 6.476, 6.49], [7.852, 8.343, 12.129], [8.534, 5.994, 7.987], [2.833, 7.844, 12.265], [9.028, 3.075, 6.729], [5.347, -0.225, 14.664], [9.906, 5.04, 9.959], [8.937, 9.77, 6.241], [0.013, 8.14, 11.185], [9.098, 7.178, 5.615], [3.725, 9.862, 5.636], [1.899, 6.135, 7.134], [7.973, 1.807, 10.517], [8.52, 4.809, 9.097], [7.425, 8.88, 10.682], [2.922, 4.879, 6.895], [5.168, 9.394, 6.259], [10.449, 7.977, 7.606], [5.936, 0.46, 16.01], [0.84, 8.941, 5.372], [6.592, 7.793, 9.842], [4.544, 7.001, 14.727], [9.05, 2.406, 12.771], [1.009, 5.348, 10.177], [6.382, 10.398, 5.826], [2.355, 1.893, 8.088], [3.66, 8.996, 11.472], [3.75, 2.211, 10.292], [5.456, 0.193, 13.107], [8.192, 1.866, 6.032], [3.196, 1.431, 11.638], [2.261, 3.598, 6.104], [1.483, 6.746, 9.396], [8.988, 4.465, 5.877], [8.132, 7.11, 13.12], [6.587, 4.873, 11.58], [3.784, 2.008, 24.131], [3.81, 4.119, 14.441], [2.495, 3.762, 24.501], [5.415, 7.237, 18.669], [1.119, 3.76, 23.031], [-0.004, 9.011, 22.735], [7.776, 5.504, 22.541], [7.771, 9.005, 22.54], [4.175, 5.85, 19.567], [3.781, 9.008, 24.132], [6.4, 7.447, 16.748], [5.25, 5.509, 22.733], [4.935, 7.258, 24.552], [6.628, 3.786, 20.91], [2.523, 9.009, 22.549], [5.212, 3.805, 19.285], [0.492, 1.26, 14.739], [0.125, 7.334, 18.632], [9.164, 7.141, 20.186], [7.741, 7.257, 24.493], [3.792, 3.746, 20.745], [3.966, 7.151, 17.303], [1.118, 7.261, 23.033], [1.292, 0.313, 20.777], [2.49, 0.259, 24.503], [2.649, 9.115, 20.464], [1.269, 3.677, 20.875], [3.786, 5.508, 24.129], [6.651, 0.21, 20.832], [6.37, 3.76, 23.026], [6.619, 7.297, 20.868], [10.181, 7.261, 24.556], [4.937, 3.759, 24.554], [2.493, 7.262, 24.504], [5.928, 2.078, 15.666], [9.405, 1.908, 18.843], [9.029, 9.008, 24.124], [2.526, 5.512, 22.548], [-0.001, 2.011, 22.735], [5.245, 9.011, 22.736], [0.923, 5.451, 19.143], [9.031, 2.01, 24.125], [5.244, 0.324, 19.225], [0.376, 2.64, 13.377], [4.932, 0.26, 24.556], [2.712, 2.037, 20.427], [7.739, 0.261, 24.489], [10.18, 0.26, 24.553], [8.124, 8.678, 16.943], [9.331, 9.204, 18.591], [7.742, 3.762, 24.502], [6.62, 5.468, 18.855], [6.362, 0.26, 23.024], [7.773, 2.018, 22.541], [8.016, 8.97, 20.37], [0.002, 5.512, 22.74], [10.184, 3.758, 24.555], [9.162, 0.196, 20.54], [1.116, 0.26, 23.031], [9.031, 5.508, 24.127], [0.872, 9.203, 13.656], [1.284, 9.042, 19.0], [6.365, 7.26, 23.023], [1.725, 7.276, 20.898], [2.488, 5.4, 20.486], [0.464, 0.236, 17.227], [6.829, 8.919, 18.753], [2.524, 2.006, 22.549], [7.809, 5.593, 20.43], [5.247, 2.011, 22.736], [7.968, 2.0, 20.346], [1.339, 2.076, 18.874], [1.384, 5.694, 11.77], [2.449, 9.326, 15.83], [4.329, 8.771, 19.484], [7.417, -0.092, 16.295], [9.232, 6.887, 17.289], [6.568, 2.06, 18.989], [6.638, 3.356, 12.185], [1.904, 6.564, 14.487], [2.849, 7.521, 15.895], [6.385, 5.186, 15.318], [0.109, 0.302, 19.046], [0.083, 3.602, 18.892], [5.006, 0.105, 17.266], [9.066, 3.99, 20.075], [0.663, 10.039, 15.371], [5.151, 3.784, 15.614], [6.935, 0.814, 12.836], [-0.214, 4.163, 17.216], [-0.008, 5.8, 15.607], [3.404, 5.69, 12.954], [3.805, 0.324, 20.724], [1.324, 6.977, 16.943], [0.812, 7.596, 12.597], [4.115, 2.046, 18.981], [0.426, 4.231, 14.36], [9.671, 8.987, 15.686]]}, "run_times": ["melt and quench of 2 cells with the learned potential PET-MAD, 64 runs (170 atoms): 3,289 to 6,056 s each on 4 vCPUs (AMD EPYC, Intel Xeon).", "r²SCAN relaxation, 127 runs (170 atoms): 133 to 1,243 s each on 16 vCPUs (AMD EPYC, Intel Xeon).", "HSE06 single point, 4 runs (170 atoms): 658 to 1,104 s each on 16 vCPUs (AMD EPYC, Intel Xeon)."]}